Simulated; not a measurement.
{"formula": "AgAu4Zn3", "space_group": "P4/mmm", "property": "orbital make-up of the electronic states", "method": {"name": "r²SCAN, with Löwdin's projections of the states", "program": "our DFT code", "known_error": "In our tests on 61 crystals, our DFT code and VASP agreed within 0.05 eV on a centre and 1 point on a share nine times in ten, but another choice of orbitals often changes a share by 10 to 60% of itself, and typically moves a centre by 0.1 eV, or by 0.3 for an early metal's d and 0.7 for a metal's p."}, "notes": ["Our DFT code projects the states on free atoms' orbitals, made orthogonal by Löwdin's method, and our own script averages over energy, so counts and shares are approximate.", "A shell's centre is the mean energy of the middle 80% of its filled states, over all its element's atoms, and its marks are the means around their 10% and 90% points. Its count includes its share of the bonds, so a formally empty shell has one too.", "In our tests against measurement (in arXiv:1505.05245 and arXiv:2007.11150), r²SCAN put the d states of Zn and Cd 1.6 to 3.2 eV too high.", "Energies are from the Fermi level, and states are counted down to −12 eV, or −17 for Zn 3d. A shell may have gaps between its marks, so its centre is a mean and needn't be a level. Weight in a distant band can pull a mark far out, and the centre too.", "Densities of states are of both spins, and are converged to about 5%, except beside narrow peaks and in dips. Those at the Fermi level are averaged over about 0.1 eV, so beside a steep edge they take in its tail.", "These states are calculated without spin–orbit coupling, which would split Au 5d."], "caution": "Some of these results are doubtful; see the notes after them.", "values": {"filled_shells": {"Ag 4d": {"electrons_per_atom": 9.9, "centre_eV": -4.89, "lower_mark_eV": -6.4, "upper_mark_eV": -3.3}, "Au 5d": {"electrons_per_atom": 9.8, "centre_eV": -4.93, "lower_mark_eV": -6.9, "upper_mark_eV": -3.4}, "Zn 3d": {"electrons_per_atom": 10.0, "centre_eV": -7.84, "lower_mark_eV": -8.2, "upper_mark_eV": -6.8}}, "states_at_the_fermi_level_per_eV_per_atom": 0.25, "mean_states_per_eV_per_atom_in_ranges_from_the_fermi_level": {"−1.5 to 0 eV": 0.28, "−0.3 to 0 eV": 0.26, "0 to 0.3 eV": 0.25, "0 to 1.5 eV": 0.23}, "shares_at_the_fermi_level_percent": {"Au 5d": 13, "Ag 4d": 2, "Zn 3d": 1, "the rest": 84}, "states_at_the_fermi_level_per_eV_per_atom_of_its_element": {"Ag 4d": 0.047, "Au 5d": 0.062, "Zn 3d": 0.005}}, "structure": {"cell": {"a": 4.267, "c": 7.083}, "sites": [["Ag", "1a", 0, 0, 0], ["Au", "4i", 0, 0.5, 0.2642], ["Zn", "1b", 0, 0, 0.5], ["Zn", "1c", 0.5, 0.5, 0], ["Zn", "1d", 0.5, 0.5, 0.5]], "relaxed_in": "r²SCAN", "starting_structure": "a calculated one from the Alexandria database"}, "ground_state": {"method": "r²SCAN", "program": "our DFT code", "energy_above_hull_meV_per_atom": 18, "magnetic_order": "none"}, "notes_on_the_results": {"notes": ["Within 1.5 eV of the Fermi level the density of states, per eV and atom and averaged over about 0.1 eV, is highest (0.29) at −1.25 eV. Within 1.5 eV of the Fermi level it is lowest (0.21) at +1.05 eV.", "The rest of the states lies in shells that aren't named, such as most elements' outer s, or in no orbital, as between the atoms. At the Fermi level it is so large that the named shells are a poor description. Most metals' empty p shells aren't projected on, so their neighbours' counts and shares take in part of that weight."]}, "run_times": {"this_property": ["Our DFT code, r²SCAN single point with density of states (8 atoms, 320 k-points, 2,560-point k-mesh for the density of states): 17 s on 16 vCPUs (AMD EPYC)."]}}